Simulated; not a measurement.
{"formula": "Ba4TeS3", "space_group": "Cmmm", "property": "electronic permittivity and Born charges", "method": {"name": "HSE06 perturbation theory, with the ions held, on the structure from r²SCAN+rVV10", "program": "dft", "known_error": "In our tests of HSE06 on 19 crystals without moments, the electronic permittivity was typically 2% from the measured one, and at worst 35% too low."}, "notes": ["The indices and the reflectance, at normal incidence, hold well below the gap and above the vibrations, and the polarisability is by Clausius and Mossotti's relation. A single permittivity is a mean over directions, and the single index and the reflectance follow from the mean electronic permittivity. The principal indices are listed lowest first, and the birefringence is their spread.", "Tensors have x along a and y in the plane of a and b, and a Born tensor is that of the atom at its site's listed position, with a row for each direction of the field. An element's sites are numbered in the structure's order.", "The structure's stability wasn't tested in HSE06.", "The values leave out spin–orbit coupling.", "The remaining notes are on the crystal's structure and ground state.", "The gap in r²SCAN+rVV10 is typically 20 to 30% too narrow, by our tests.", "With spin–orbit coupling a gap in r²SCAN+rVV10 is usually too narrow, so it needn't be nearer the real one than the gap without."], "caution": "Some of these results are doubtful; see the notes after them.", "values": {"electronic_permittivity": 4.58, "refractive_index": 2.14, "principal_refractive_indices": [2.136, 2.139, 2.145], "birefringence": 0.009, "reflectance_below_the_gap": 0.132, "electronic_polarisability_Å3_per_formula_unit": 36.6, "electronic_permittivity_tensor": [[4.57, 0, 0], [0, 4.56, 0], [0, 0, 4.6]], "born_charges_e": [{"site": "Ba1", "mean": 2.55, "tensor": [[2.57, 0, 0], [0, 2.49, 0], [0, 0, 2.58]]}, {"site": "Ba2", "mean": 2.55, "tensor": [[2.54, 0, 0], [0, 2.6, 0], [0, 0, 2.52]]}, {"site": "Te", "mean": -2.3, "tensor": [[-2.32, 0, 0], [0, -2.23, 0], [0, 0, -2.33]]}, {"site": "S1", "mean": -2.68, "tensor": [[-2.72, 0, 0], [0, -2.62, 0], [0, 0, -2.7]]}, {"site": "S2", "mean": -2.61, "tensor": [[-2.59, 0.04, 0], [0.03, -2.67, 0], [0, 0, -2.58]]}]}, "structure": {"cell": {"a": 9.276, "b": 13.112, "c": 4.629}, "sites": [["Ba", "4g", 0.2345, 0, 0], ["Ba", "4j", 0, 0.2426, 0.5], ["Te", "2c", 0.5, 0, 0.5], ["S", "2d", 0, 0, 0.5], ["S", "4e", 0.25, 0.25, 0]], "relaxed_in": "r²SCAN+rVV10", "starting_structure": "a calculated one from the Alexandria database"}, "ground_state": {"method": "r²SCAN+rVV10", "program": "dft", "energy_above_hull_meV_per_atom": 41, "magnetic_order": "none"}, "notes_on_the_results": {"notes": ["Those differ slightly, which adds to the error of any difference between the runs, and can by itself fail a check.", "The field's k-mesh was a little too coarse. So HSE06's response is corrected by two thirds of the change that r²SCAN shows from that mesh to a converged one, since HSE06's electronic permittivity changed by about that share in our tests. Uncorrected, the mean electronic permittivity is 4.51."]}, "run_times": {"this_property": ["HSE06 single point (8 atoms, 16 k-points): 28 s on 16 vCPUs (Intel Xeon).", "HSE06 DFPT permittivity and Born charges with their ground state (8 atoms, 16 k-points): 9.3 min on 16 vCPUs (Intel Xeon).", "r²SCAN DFPT permittivity and Born charges with their ground state (8 atoms, 16 k-points): 1.8 min on 4 vCPUs (Intel Xeon).", "r²SCAN DFPT permittivity and Born charges with their ground state (8 atoms, 54 k-points, further k-points of its own for the field's response): 19 s on 16 vCPUs (AMD EPYC).", "Together these used 2.8 vCPU-hours."]}}